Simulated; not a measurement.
{"formula": "C28H24N2O4S4", "space_group": "P-1", "property": "orbital make-up of the electronic states", "method": {"name": "r²SCAN+rVV10, with Löwdin's projections of the states", "program": "our DFT code", "known_error": "In our tests on 61 crystals, our DFT code and VASP agreed within 0.05 eV on a centre and 1 point on a share nine times in ten, but another choice of orbitals often changes a share by 10 to 60% of itself, and typically moves a centre by 0.1 eV, or by 0.3 for an early metal's d and 0.7 for a metal's p."}, "notes": ["Our DFT code projects the states on free atoms' orbitals, made orthogonal by Löwdin's method, and our own script averages over energy, so counts and shares are approximate.", "A shell's centre is the mean energy of the middle 80% of its filled states, over all its element's atoms, and its marks are the means around their 10% and 90% points. Its count includes its share of the bonds, so a formally empty shell has one too.", "Energies are from the valence-band top, and states are counted down to −12 eV. A shell may have gaps between its marks, so its centre is a mean and needn't be a level. Weight in a distant band can pull a mark far out, and the centre too.", "The shares of the highest filled and the lowest empty state are means over any states that are degenerate with them. Those within 0.3 eV can differ, since a flatter band nearby can outweigh that state.", "The rest of the states lies in shells that aren't named, such as most elements' outer s, or in no orbital, as between the atoms."], "caution": "Some of these results are doubtful; see the notes after them.", "values": {"filled_shells": {"C 2p": {"electrons_per_atom": 2.7, "centre_eV": -5.61, "lower_mark_eV": -9.6, "upper_mark_eV": -2.2}, "H 1s": {"electrons_per_atom": 0.7, "centre_eV": -5.82, "lower_mark_eV": -10.2, "upper_mark_eV": -3.2}, "O 2p": {"electrons_per_atom": 4.6, "centre_eV": -4.33, "lower_mark_eV": -7.5, "upper_mark_eV": -1.8}, "N 2p": {"electrons_per_atom": 3.0, "centre_eV": -5.47, "lower_mark_eV": -10.4, "upper_mark_eV": -1.6}, "S 3p": {"electrons_per_atom": 3.7, "centre_eV": -4.35, "lower_mark_eV": -8.3, "upper_mark_eV": -1.7}}, "shares_within_0.3_eV_of_the_valence_band_top_percent": {"C 2p": 87, "S 3p": 6, "N 2p": 4, "O 2p": 2, "the rest": 1}, "shares_within_0.3_eV_of_the_conduction_band_bottom_percent": {"C 2p": 60, "O 2p": 19, "S 3p": 17, "the rest": 3}, "shares_of_the_highest_filled_state_percent": {"C 2p": 89, "S 3p": 6, "N 2p": 3, "O 2p": 1, "the rest": 1}, "shares_of_the_lowest_empty_state_percent": {"C 2p": 58, "O 2p": 22, "S 3p": 17, "the rest": 2}}, "structure": {"cell": {"a": 4.697, "b": 11.044, "c": 12.534, "alpha": 72.19, "beta": 85.22, "gamma": 87.68}, "sites": [["C", "2i", 0.0111, 0.3776, 0.4249], ["C", "2i", 0.0487, 0.1821, 0.5935], ["C", "2i", 0.0714, 0.7366, 0.9275], ["C", "2i", 0.1308, 0.1742, 0.1332], ["C", "2i", 0.1718, 0.4812, 0.3333], ["C", "2i", 0.1969, 0.7364, 0.0237], ["C", "2i", 0.2107, 0.2867, 0.5031], ["C", "2i", 0.266, 0.1755, 0.2273], ["C", "2i", 0.3454, 0.9801, 0.651], ["C", "2i", 0.3554, 0.1194, 0.7575], ["C", "2i", 0.3925, 0.6364, 0.0597], ["C", "2i", 0.4156, 0.5566, 0.9931], ["C", "2i", 0.4486, 0.0703, 0.2618], ["C", "2i", 0.4526, 0.989, 0.1978], ["H", "2i", 0.0268, 0.55, 0.2814], ["H", "2i", 0.0731, 0.8738, 0.4446], ["H", "2i", 0.0971, 0.7767, 0.3537], ["H", "2i", 0.1187, 0.6765, 0.6128], ["H", "2i", 0.1404, 0.5788, 0.5259], ["H", "2i", 0.1424, 0.8054, 0.0678], ["H", "2i", 0.2295, 0.249, 0.2676], ["H", "2i", 0.3107, 0.5336, 0.369], ["H", "2i", 0.3098, 0.4407, 0.2778], ["H", "2i", 0.3352, 0.3399, 0.5436], ["H", "2i", 0.3646, 0.2423, 0.4552], ["H", "2i", 0.5149, 0.6236, 0.1319], ["O", "2i", 0.2715, 0.9335, 0.5822], ["O", "2i", 0.2984, 0.2129, 0.7875], ["N", "2i", 0.2403, 0.0945, 0.6665], ["S", "2i", 0.1968, 0.6092, 0.8829], ["S", "2i", 0.2355, 0.0415, 0.0906]], "relaxed_in": "r²SCAN+rVV10", "starting_structure": "a measured one from the Crystallography Open Database"}, "ground_state": {"method": "r²SCAN+rVV10", "program": "our DFT code", "energy_above_hull_meV_per_atom": 189, "magnetic_order": "none"}, "notes_on_the_results": {"notes": ["What a shell has below the lowest energy that is counted, as in the 2s bands of N, O and F, is left out, so its count can be short. That limit may run through a band here, so the marks and centres of H 1s and N 2p may depend on it.", "The remaining notes are on the crystal's structure and ground state.", "Its volume ends 8% smaller than in the measured structure from which it began. The calculation leaves out thermal and zero-point expansion.", "In our tests on crystals of molecules, so narrow a gap in r²SCAN+rVV10 was typically 25 to 40% narrower than HSE06's, which may itself be too narrow."]}, "run_times": {"this_property": ["Our DFT code, r²SCAN+rVV10 single point with density of states (62 atoms, 54 k-points, 360-point k-mesh for the density of states): 89 s on 16 vCPUs (AMD EPYC)."]}}